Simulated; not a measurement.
{"formula": "CaLaAgTe3", "space_group": "P2_1/m", "property": "point defect", "of": {"defect": "F on Te's site", "site": ["Te", "2e", 0.5815, 0.25, 0.3374]}, "method": {"name": "HSE06 supercell at one k-point, with the atoms held where r²SCAN+rVV10 left them after a search in PBEsol, and corrected for its size", "program": "VASP 6.6.1, with our DFT code for the band gap and the permittivities, and pydefect 0.10.1 for the correction"}, "notes": ["Charges from +1 to −1 were calculated, in a supercell of 48 atoms whose images lie 11.7 Å apart. There, at one mean-value k-point, away from Γ, VASP relaxed 13 defect structures with PBEsol, and then, with r²SCAN+rVV10, the best at each charge that the defect held. A relaxation stops, often at its first step in the second functional, once it is predicted to gain under 4 meV more in the first or 8 meV in the second, and that gain is counted. One that runs out of steps may have up to 50 meV left. The size correction (after Kumagai and Oba) uses a static permittivity of 12.6 to 17.5 by axis. Of three sites it is on the one that is lowest at a charge of +1, by 0.14 and 0.66 eV in PBEsol. Its other charges were started only there, and on another site its levels may differ.", "Only the nearest neighbours are listed, so longer bonds may be left out.", "A shallow level's depth isn't the hybrid's own, since the model takes its mass and permittivity from the study in r²SCAN.", "The remaining notes are on the crystal's structure and ground state.", "r²SCAN+rVV10 puts Cu's and Ag's filled d levels too high, so such a compound's gap is typically 0.6 to 1.1 eV too narrow, and can close.", "With spin–orbit coupling a gap in r²SCAN+rVV10 is usually too narrow, so it needn't be nearer the real one than the gap without."], "caution": "Some of these results are doubtful; see the notes after them.", "structure": {"cell": {"a": 8.944, "b": 4.37, "c": 9.805, "beta": 102.97}, "sites": [["Ag", "2e", 0.0803, 0.25, 0.0794], ["Ca", "2e", 0.6685, 0.25, 0.6651], ["La", "2e", 0.1865, 0.25, 0.7419], ["Te", "2e", 0.0867, 0.25, 0.3697], ["Te", "2e", 0.5815, 0.25, 0.3374], ["Te", "2e", 0.7459, 0.25, 0.9963]], "relaxed_in": "r²SCAN+rVV10", "starting_structure": "a calculated one from the Alexandria database"}, "values": {"host_band_gap_eV": 1.25, "stable_charges": [1, 0], "transition_levels": [{"charges": "+1/0", "above_valence_band_eV": 1.23, "below_conduction_band_eV": 0.03, "kind": "shallow donor"}]}, "ground_state": {"method": "r²SCAN+rVV10", "program": "our DFT code", "energy_above_hull_meV_per_atom": 21, "magnetic_order": "none"}, "notes_on_the_results": {"notes": ["VASP then ran HSE06 on two of the defect's structures and on the perfect cell, with the atoms held. Those are the states that were stable in r²SCAN or might become so, and the hybrid hasn't tested any other charge. The valence-band top is the perfect cell's highest level, moved by r²SCAN's step from its k-point to the true top, and the gap of 1.3 eV is HSE06's by our DFT code. These values leave out spin–orbit coupling, which narrows the ground state's gap by 0.20 eV.", "As the Fermi level rises through the gap, the defect's charge goes from +1 to 0. (+1/0) is shallow: no deeper state of its electron was found, and a hydrogen-like model with a calculated band mass of 0.41 free-electron masses binds it by roughly 0.025 eV. No negative state was found to be stable in the gap.", "Counting from the valence-band top, the study from r²SCAN+rVV10's energies, in the same gap, has (+1/0) shallow, about 0.025 eV from the conduction-band bottom by a hydrogen-like model.", "At a charge of +1, it has 2 La at 2.39 Å, where Te had 3 Ca at 3.13 Å and 2 La at 3.23 Å (of which 3 Ca are now 3.55 to 4.18 Å away), and lies 1.1 Å off the site.", "In HSE06 some of the charge is in a band at a charge of 0, so that state is left out.", "Much of the conduction-band bottom lies on La, whose 4f levels r²SCAN+rVV10 misplaces, so the defect's levels are less sure than usual. At a charge of −1 the extra electrons spread widely from each of the search's usual starting structures that settled in PBEsol, whose conduction band lies too low. So four distorted starting structures were relaxed again at a k-point where that band lies 0.46 eV higher. None gave a settled structure with those electrons localised in the gap. A DX centre isn't ruled out.", "These further numbers aren't settled. A state at a charge of 0 isn't counted, since some of the charge is in a band. If it is counted, then by HSE06's own states, at +1 and 0, (+1/0) lies 0.27 eV inside the conduction band. The energy of so spread an electron depends on the cell. At its one k-point, the perfect crystal's lowest empty level lies 0.45 eV above the conduction-band bottom, and the electron gains up to 0.09 eV by exchange with itself."], "on_the_method": {"known_error": "Twenty donors' levels were 0.13 eV from measured ones on average, but the eight deeper than 0.1 eV were 0.3 off and the worst 1.2."}}, "run_times": {"this_property": ["Our DFT code, r²SCAN single point, 2 runs (12 atoms): 14 s (24 k-points) and 23 s (100 k-points) on 4 vCPUs (AMD EPYC).", "Our DFT code, r²SCAN single point with band energies, 2 runs (12 atoms, 72 k-points): 11 s (bands at 33 k-points) and 19 s (bands at 124 k-points) on 16 vCPUs (AMD EPYC).", "Our DFT code, r²SCAN single point with band energies, 2 runs (12 atoms): 15 s (48 k-points, bands at 4 k-points) and 20 s (72 k-points, bands at 22 k-points) on 4 vCPUs.", "Our DFT code, HSE06 single point with band energies (12 atoms, 48 k-points, bands at 3 k-points): 2.3 min on 32 vCPUs (Intel Xeon).", "Our DFT code, HSE06 single point (12 atoms, 48 k-points): 97 s on 32 vCPUs (Intel Xeon).", "Our DFT code, r²SCAN DFPT Γ-point phonons, permittivity and Born charges with their ground state (12 atoms, 72 k-points, further k-points of its own for the field's response): 1.9 min on 16 vCPUs (AMD EPYC).", "pydefect, finite-size charge corrections, 12 runs: 2 to 3 s each on 4 vCPUs (AMD EPYC), summing to 32 s.", "Its runs, timed or not, include those on the perfect crystal, and the semilocal search for the defect's structures."]}}